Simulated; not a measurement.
{"formula": "Sr3Au2", "space_group": "R-3", "property": "barrier to an atom's migration", "of": {"atom": "Sr", "mechanism": "interstitial", "path": "the easiest that leads in all three directions"}, "method": {"name": "r²SCAN in a supercell, on paths from nudged elastic bands in the learned potential PET-OMat", "program": "The DFT code, with UPET 0.3.1 and ASE 3.30 for the paths", "known_error": ""}, "notes": ["The barrier is the least energy, above the lowest form of one isolated interstitial, at which the hops that were found join into one network in three directions. The energy to make the interstitial, its binding to other defects, and zero-point motion are left out.", "The potential's own figures, the hops' lengths and the size corrections come from structures that the learned potential PET-OMat relaxed and DFT didn't. The potential was trained on PBE.", "Each energy has its own size correction, for the strain between the defect and its periodic copies, which the potential finds in a cell of 240 atoms.", "The limiting hop is that of DFT's path, and needn't be the one that sets the potential's own barrier.", "Within one search, any second potential only recalculates the energies, with no atom moved, and its figures aren't given here.", "The search follows a limited number of forms and hops, and can miss a lower path.", "Fixed settings of the search for hops, unless a run says otherwise: BFGS relaxes the defect's forms to 0.015 eV/Å or for 150 steps, whichever comes first. Each hop is first relaxed halfway along, in up to 5 of the roomiest ways past the atoms in between. Only hops that may bear on a barrier, and a few more, get a band, by one of those ways. Another way gets one only if its middle lies below that band's top, so a lower way can be missed. A band starts with 5 to 9 images between its ends, and has springs of 1 eV/Å² and the improved tangent. FIRE moves it to 0.3 eV/Å or for 25 steps, and then, with its top image climbing and looser limits for the others, to 0.04 eV/Å or for 80 steps. A band that passes a resting place is split there. A top image that hasn't settled is then moved on its own, by BFGS. A hop is given up if its ends relax to other places, if over 0.12 eV/Å is left on its top image, or if an atom jumps over 2.2 Å between images. In a larger cell BFGS relaxes each form and saddle to 0.01 eV/Å or for 110 steps, with a saddle kept from moving along its unstable mode, or along its band if none is found. It counts as lost there if its fastest atom's distance to one of its 4 nearest neighbours changes by over 0.3 Å. Any band still running 120 minutes into the search is stopped, and so is any relaxation at 180 minutes.", "Fixed settings of the denser bands in PET-OMat: up to 12 hops that still have no saddle, and may decide the easiest path or the barrier that was asked for, get such bands from two starts, and keep the lower. Those have 7 to 35 images between their ends, whatever number the run has set, and springs of 5 eV/Å². FIRE moves them whole for up to 250 steps, and only then do their top images climb, by BFGS. They are given up 220 minutes into the search, and in this potential the search's other two limits on time are 180 minutes longer than usual.", "Fixed settings of DFT's correction of a hop: it takes up to 10 quasi-Newton steps, which start from the potential's force constants and move no atom over 0.2 Å. They end once the next is predicted to change the energy by under 0.02 eV, or 0.06 after the last that is allowed, and that change is added. A saddle whose first forces reach 0.15 eV/Å (rms) is also tested by a step off it, if any step is left.", "The values leave out spin–orbit coupling."], "structure": {"cell": {"a": 9.653, "c": 18.552}, "sites": [["Sr", "3a", 0, 0, 0], ["Sr", "6c", 0, 0, 0.2006], ["Sr", "18f", 0.0115, 0.2624, 0.5931], ["Au", "18f", 0.0239, 0.6115, 0.5673]], "relaxed_in": "r²SCAN", "starting_structure": "a measured one from the Crystallography Open Database"}, "values": {"barrier_in_all_three_directions_eV": 0.24, "hops_calculated_in_DFT": [{"between": "form A and form B", "atoms_move_by_Å": [3.82, 2.99], "saddle_above_the_lowest_form_eV": 0.23}, {"between": "form A and form B", "length_Å": 3.01, "saddle_above_the_lowest_form_eV": 0.24}], "energy_above_the_lowest_form_eV": {"form A": 0.0, "form B": 0.04}, "neighbours_of_the_moving_atom": {"at_the_limiting_saddle": "3 Sr at 3.22 Å and 3 Au at 3.37 to 3.41 Å", "nearest_other_atom_there": "Sr at 4.05 Å", "nearest_Sr_there_had_they_not_moved": "2.47 to 2.50 Å"}, "size_correction_in_the_barrier_eV": -0.07, "by_the_learned_potential_alone": {"barrier_in_all_three_directions_eV": 0.39, "energies_along_the_limiting_hop_without_size_correction_eV": [0.0, 0.16, 0.31, 0.34, 0.29, 0.22, 0.15], "limiting_hop_bows_by_Å": 0.0}}, "ground_state": {"method": "r²SCAN", "program": "dft", "energy_above_hull_meV_per_atom": 0, "magnetic_order": "none"}, "notes_on_the_results": {"notes": ["The supercell has 60 atoms and repeats every 12.7 Å, with the crystal's lattice held. The interstitial is neutral, since the crystal is a metal. PET-MAD was tried first, but didn't reach the saddle of a hop that might decide the barrier.", "As the potential relaxes it, without DFT, the interstitial can rest in several forms. Form A is at (0.33, 0.67, 0.00), with 4 Au at 3.25 to 3.51 Å and 5 Sr at 3.27 to 3.82 Å. Form B, which is 0.07 eV higher, is at (0.33, 0.67, 0.17), with 6 Sr at 3.41 Å and 6 Au at 3.62 to 3.77 Å.", "On the potential's interstitial and saddle, r²SCAN found forces of 0.05 eV/Å (rms). Relaxing them in r²SCAN moved atoms by up to 0.10 Å. That took 1 step for the interstitial and 1 step for the saddle.", "Of 8 candidate hops, the potential has a finished band for 6. With no correction for the cell's size, it has the limiting hop's top at 0.34 eV. The lowest hops that this calculation left to the potential are one from form A to form B, in which 2 atoms move together, by 5.81 and 2.74 Å, with its top at 0.56 eV; one from form A to form A, in which 2 atoms move together, by 3.82 and 2.74 Å, at 0.57 eV; one from form A to form B, of 6.27 Å along ⟨−2 2 1⟩, at 0.74 eV by a path that bows 2.2 Å. Those with no finished band include one from form A to form B, in which 2 atoms move, by 6.01 and 3.03 Å, whose roughly relaxed middle lies at 1.08 eV.", "The easiest path, which crosses the crystal in the ab plane, takes 0.23 eV, by a calculation that rests partly on structures which only the potential relaxed."]}, "run_times": {"this_property": ["The learned potential PET-MAD, relaxations and nudged elastic bands for an interstitial's hops, then single points of the smaller cell in PET-OMat (61 atoms, at least 5 paths, minima and saddles relaxed again with 241 atoms): 20 min on 16 vCPUs (AMD EPYC).", "The learned potential PET-OMat, relaxations and nudged elastic bands for an interstitial's hops, then single points of the smaller cell in PET-MAD (61 atoms, at least 6 paths, minima and saddles relaxed again with 241 atoms): 3.2 min on 16 vCPUs (Intel Xeon).", "The learned potential PET-OMat, finite-difference Hessian to precondition DFT's steps, 4 runs (61 atoms): 25 to 31 s each on 4 vCPUs (Intel Xeon), summing to 1.9 min.", "r²SCAN single point, 8 runs (61 atoms, 54 k-points): 3.2 to 3.9 min each on 16 vCPUs (AMD EPYC), summing to 29 min.", "Together these used 14 vCPU-hours."]}}